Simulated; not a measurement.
{"formula": "GdRu2", "space_group": "P6_3/mmc", "property": "relaxed structure and ground state", "method": {"name": "revPBE", "program": "dft", "in_general": "The crystal is relaxed with density functional theory in a plane-wave PAW code, using revPBE, a GGA functional, with spin. DFT starts from a learned potential's guess (PET-MAD or PET-OMat) where that lies near the starting structure, and from the starting structure too where the guess goes far. A few collinear magnetic orders are tried wherever a moment survives, and the relaxation keeps the starting symmetry unless such an order lowers it. All this is at 0 K, for perfectly ordered crystals, without zero-point energy, spin–orbit coupling, a Hubbard U or long-range dispersion forces."}, "structure": {"cell": {"a": 5.306, "c": 9.034}, "sites": [["Gd", "4f", "1/3", "2/3", 0.0674], ["Ru", "2a", 0, 0, 0], ["Ru", "6h", 0.8299, 0.6598, 0.25]], "relaxed_in": "revPBE", "starting_structure": "a calculated one from the Open Quantum Materials Database", "before_relaxation": {"space_group": "P6_3/mmc", "cell": {"a": 5.271, "c": 8.945}, "sites": [["Gd", "4f", "1/3", "2/3", 0.0667], ["Ru", "2a", 0, 0, 0], ["Ru", "6h", 0.8298, 0.6596, 0.25]]}}, "values": {"volume_Å3_per_atom": 18.36, "density_g_per_cm3": 10.84, "formation_energy_eV_per_atom": -0.246, "band_gap_eV": 0.0, "magnetic_order": "ferromagnetic", "net_spin_moment_μB_per_formula_unit": 6.77, "largest_atomic_spin_moment_μB": 7.0}, "notes_on_the_results": {"notes": ["Relaxed GdRu₂: space group P6_3/mmc, 12 atoms in the primitive cell, 18.36 Å³ per atom, 10.84 g/cm³", "Neighbours: Gd has 12 Ru (9 at 3.12 and 3 at 3.24 Å) and 4 Gd at 3.30 Å. Ru1 has 6 Ru at 2.75 Å and 6 Gd at 3.12 Å [icosahedron]. Ru2 has 6 Ru (2 at 2.60, 2 at 2.71 and 2 at 2.75 Å) and 6 Gd (4 at 3.12 and 2 at 3.24 Å) [icosahedron].", "Formation energy: −0.246 eV per atom, from ferromagnetic hcp Gd (space group P6_3/mmc) and hcp Ru (space group P6_3/mmc).", "Magnetism: ferromagnetic, with a net moment of 6.77 μB per formula unit (μ₀M = 1.433 T). The moments within atomic spheres, whose radii are about 0.4 of each atom's shortest bond and so grow with it, are Gd 7.00, Ru1 −0.14, Ru2 −0.19 μB.", "This is the lowest state found from nine collinear starts. On the structure relaxed from parallel spins, rougher runs with fewer k-points give the states these energies in meV per Gd, by the share of Gd–Gd pairs that are opposed: parallel, 0; 3/4 at 3.30 Å, none at 5.31 Å and none at 5.74 Å, +5.9; 3/4 at 3.30 Å, 2/3 at 5.31 Å and all at 5.74 Å, +10.0; half at 3.30 Å, 2/3 at 5.31 Å and all at 5.74 Å, +10.3; all at 3.30 Å, none at 5.31 Å and all at 5.74 Å, +14.9. With each relaxed and with the full k-points, the best other state lies 6.8 meV per Gd higher. The list leaves out further states, from +10.4 up.", "Band gap (revPBE): none, so it is a metal. The density of states at the Fermi level, averaged over about 0.1 eV, is 1.16 per eV per atom. Its spin polarisation is 11%, in favour of the majority spin."]}, "run_times": {"this_calculation": ["revPBE single point, 8 runs (12 atoms, spin-polarised): from 8 s (75 k-points) to 68 s (600 k-points) on 4 vCPUs (AMD EPYC), summing to 3.1 min.", "revPBE single point, 5 runs (spin-polarised, light settings): from 16 s (24 atoms, 96 k-points) to 28 s (48 atoms, 48 k-points) on 16 vCPUs, summing to 1.8 min.", "revPBE relaxation, 2 runs (12 atoms, spin-polarised): 23 s (245 k-points, 6 steps) and 44 s (600 k-points, 4 steps) on 16 vCPUs (Intel Xeon).", "revPBE single point with band energies (12 atoms, 600 k-points, bands at 112 k-points, spin-polarised): 17 s on 16 vCPUs (AMD EPYC).", "Together these used 63 vCPU-minutes."]}}